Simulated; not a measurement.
{"formula": "SrY2F8", "space_group": "C2", "property": "relaxed structure and formation energy", "method": {"name": "r²SCAN", "program": "dft", "known_error": "On oxides and halides in our tests, it missed measured formation enthalpies by 0.07 eV per atom and volumes by 1% on average. Its competing phases and elements may have used any of our builds. Put on one zero, their energies agreed within 0.13 meV per atom in nine of ten, but about one magnetic run in fifty ended in another state."}, "notes": ["A learned potential took the relaxation's first steps, and DFT finished it. No distortion of lower symmetry was looked for, except any that an order of spins or orbitals brings, so the crystal may be unstable against one.", "The hull is built from a list of measured and predicted phases of these elements, in the same method. Most of those were relaxed by a learned potential and then loosely by DFT, which in a few left the potential's cell as it was.", "In our tests the cohesive energies of 22 transition metals missed by 0.4 eV per atom on average, and a compound carries its elements' errors in proportion.", "A label such as F1 counts that element's sites, in the structure's order.", "The formation energy is relative to fcc Sr (ferromagnetic in r²SCAN, unlike the real metal; the moments lower that metal by about 8 meV per Sr atom), hcp Y (ferromagnetic in r²SCAN, unlike the real metal; the moments lower that metal by about 40 meV per Y atom) and F₂ molecules.", "The gap of a halide in r²SCAN is typically 25 to 35% too narrow, by our tests."], "structure": {"cell": {"a": 13.109, "b": 4.208, "c": 5.584, "beta": 112.61}, "sites": [["Sr", "2a", 0, 0, 0], ["Y", "4c", 0.1596, 0.5064, 0.6699], ["F", "4c", 0.0129, 0.4846, 0.2731], ["F", "4c", 0.0982, 0.9902, 0.6778], ["F", "4c", 0.1889, 0.8231, 0.3579], ["F", "4c", 0.1965, 0.3167, 0.0711]], "relaxed_in": "r²SCAN", "before_relaxation": {"source": "a calculated one from the Alexandria database", "space_group": "C2", "cell": {"a": 13.259, "b": 4.266, "c": 5.675, "beta": 112.68}, "sites": [["Sr", "2a", 0, 0, 0], ["Y", "4c", 0.1599, 0.5058, 0.6708], ["F", "4c", 0.0134, 0.4818, 0.2738], ["F", "4c", 0.0984, 0.9875, 0.6781], ["F", "4c", 0.1895, 0.8202, 0.3577], ["F", "4c", 0.1968, 0.3121, 0.0683]]}}, "values": {"formation_energy_eV_per_atom": -4.372, "energy_above_hull_meV_per_atom": 61, "cohesive_energy_eV_per_atom": 5.92, "band_gap_eV": 7.48, "gap_is_direct": true, "least_direct_gap_eV": 7.48, "density_g_per_cm3": 4.88, "volume_Å3_per_atom": 12.92, "magnetic_order": "none", "dimensions_of_bonding": 3, "is_polar": true, "nearest_neighbours_Å": {"Y–F": 2.19, "Sr–F": 2.51}, "neighbours": {"Sr": "10 F at 2.51 to 2.79 Å", "Y": "8 F at 2.19 to 2.40 Å", "F1": "2 Y at 2.31 and 2.40 Å and 2 Sr at 2.51 and 2.62 Å", "F2": "2 Y at 2.20 and 2.32 Å (137° apart) and 1 Sr at 2.58 Å", "F3": "2 Y at 2.19 and 2.34 Å (132° apart) and 1 Sr at 2.62 Å", "F4": "2 Y at 2.25 and 2.29 Å (130° apart) and 1 Sr at 2.79 Å"}, "shortest_distances_of_other_pairs_Å": {"Y–Y": 3.87, "Sr–Y": 3.88}, "lowest_mixture_of_other_formulas": [{"formula": "Sr4Y3F17", "space_group": "P1", "share_of_atoms": 0.545, "formation_energy_eV_per_atom": -4.388, "structure_is_by_analogy": true}, {"formula": "YF3", "space_group": "Pnma", "share_of_atoms": 0.455, "formation_energy_eV_per_atom": -4.486, "structure_is_from": "the Materials Project"}], "energy_above_that_mixture_meV_per_atom": 61}, "notes_on_the_results": {"notes": ["Through its 10 F, Sr shares faces with 2 Y, edges with 2 Sr and 6 Y, and corners with 2 Y. Through its 8 F, Y shares a face with 1 Sr, edges with 3 Sr and 1 Y, and corners with 1 Sr and 6 Y.", "Another structure of this formula, one built by analogy with a form of BaY₂F₈, in space group C2/m, lies 38 meV per atom below the crystal. That structure has a formation energy of −4.410 eV per atom and 13.2 Å³ per atom, and is listed with 11 atoms in its primitive cell. On its own mesh of k-points, that structure's gap is 7.9 eV in r²SCAN.", "No moments survive from a start with parallel spins.", "The band gap is direct, at Γ."]}, "run_times": {"relaxation_and_ground_state": ["The learned potential PET-MAD, first guess at the structure, which DFT may not use (11 atoms): 10 s on 4 vCPUs (Intel Xeon).", "r²SCAN single point, 2 runs (11 atoms): 24 s (64 k-points, spin-polarised) and 24 s (315 k-points) on 4 vCPUs (Intel Xeon).", "r²SCAN relaxation (11 atoms, 64 k-points, 5 steps): 26 s on 4 vCPUs (Intel Xeon).", "r²SCAN single point with band energies, 2 runs (11 atoms, 64 k-points): 10 s (bands at 16 k-points) and 26 s (bands at 112 k-points) on 4 vCPUs (Intel Xeon).", "Together these used 8.0 vCPU-minutes."]}}